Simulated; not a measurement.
{"formula": "Rb2Mg5Tl3", "space_group": "I4/mmm", "property": "electric field gradients and quadrupole couplings", "method": {"name": "r²SCAN", "program": "dft", "known_error": "In our tests on 74 crystals, 83 quadrupole couplings of various elements lay typically 10% from the measured ones, and within 25% four times in five, though small ones can be far off."}, "notes": ["The gradients are for atoms at rest. Vzz is the tensor's principal value of largest size. A coupling is the size of eQVzz/h, for the isotope's tabulated quadrupole moment Q (Stone, IAEA, INDC(NDS)-0833, 2021). A site's number counts its element's sites in the structure's order.", "Spin–orbit coupling is left out, which can move the gradients at and beside Tl. In our tests it moved some heavy elements' by next to nothing, and Bi's in Bi₂Se₃ by over half.", "We haven't compared a gradient at Tl1 and Tl2 with measurement, so the known error doesn't cover it."], "structure": {"cell": {"a": 4.969, "c": 25.052}, "sites": [["Rb", "4e", 0, 0, 0.302], ["Mg", "2a", 0, 0, 0], ["Mg", "8g", 0, 0.5, 0.074], ["Tl", "2b", 0, 0, 0.5], ["Tl", "4e", 0, 0, 0.1381]], "relaxed_in": "r²SCAN", "starting_structure": "a guess, made by putting other elements into another crystal's structure, and relaxing or resizing it with learned potentials"}, "values": {"sites": {"Rb": {"Vzz_1e21_V_per_m2": 0.37, "asymmetry": 0.0, "isotope": "87Rb", "quadrupole_coupling_size_MHz": 1.19, "highest_NQR_line_MHz": 0.595}, "Mg1": {"Vzz_1e21_V_per_m2": -0.79, "asymmetry": 0.0, "Vzz_axis": "along c (towards a neighbouring Tl)", "isotope": "25Mg", "quadrupole_coupling_size_MHz": 3.78, "highest_NQR_line_MHz": 1.13}, "Mg2": {"Vzz_1e21_V_per_m2": -0.9, "asymmetry": 0.47, "Vzz_axis": "at right angles to c", "isotope": "25Mg", "quadrupole_coupling_size_MHz": 4.33, "highest_NQR_line_MHz": 1.25}, "Tl1": {"Vzz_1e21_V_per_m2": 1.53, "asymmetry": 0.0}, "Tl2": {"Vzz_1e21_V_per_m2": 3.84, "asymmetry": 0.0}}}, "ground_state": {"method": "r²SCAN", "program": "dft", "energy_above_hull_meV_per_atom": 0, "magnetic_order": "none"}, "notes_on_the_results": {"notes": ["At Rb, Tl1 and Tl2, a coarser mesh of k-points may change the gradient by up to a quarter, or by 0.04 × 10²¹ V/m² where it is small."]}, "run_times": {"this_property": ["r²SCAN single point with electric field gradients, 2 runs (10 atoms): 13 s (675 k-points) and 19 s (1,600 k-points) on 16 vCPUs (Intel Xeon)."]}}